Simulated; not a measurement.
{"formula": "Ca2Ir3Ge", "space_group": "R-3m", "property": "optical response and colour of a metal", "method": {"name": "r²SCAN", "program": "dft", "known_error": "In our tests on 21 metals, its reflectance near 633 nm missed the measured one by 4 percentage points in the median, but by 19 to 28 in copper, TiN and AuAl₂, and in an earlier test by 38 in VN."}, "notes": ["The spectrum is that of independent particles, without local fields or spin–orbit coupling. The free electrons' damping isn't calculated, but taken as 0.1 eV. The transitions between bands are smeared by 0.1 eV, and their lifetimes, which would smooth peaks and dips, are left out.", "A reflectance is a flat surface's at normal incidence, and the colour is that of its mirror reflection in daylight. They and ε are means over polarisations. The film is free-standing and has that mean ε, and the sunlight is AM1.5G. The sphere is far smaller than the wavelength, and a value for a range is a mean over photon energy.", "The lowest plasmon is taken as the first energy at which ε₁ rises through zero with an ε₂ under 2, or under 5 if that zero is sharp. The strongest peak of energy loss can lie far higher. Over 8 eV ε₁ often grazes zero, so the plasmon can be many eV wide, and another zero could have counted. Its energy hasn't been tested against measurement."], "caution": "The crystal's structure or ground state is in some doubt; see the notes after the results.", "structure": {"cell": {"a": 5.496, "c": 12.188}, "sites": [["Ca", "6c", 0, 0, 0.3752], ["Ir", "9d", 0.5, 0, 0.5], ["Ge", "3a", 0, 0, 0]], "relaxed_in": "r²SCAN", "starting_structure": "a calculated one from the Alexandria database"}, "values": {"unscreened_plasma_energy_of_free_electrons_eV": 3.68, "least_unscreened_plasma_energy_over_polarisations_eV": 3.49, "polarisation_of_plasmon_and_onset": "along c", "lowest_plasmon_eV": 12.67, "interband_onset_eV": null, "reflectance_percent": {"450 nm": 60, "550 nm": 69, "633 nm": 68, "650 nm": 68}, "permittivity_at_633_nm": {"ε1": -13, "ε2": 27}, "interband_ε2": {"0.5 eV": 66, "0.75 eV": 74, "1 eV": 44, "1.25 eV": 45, "1.5 eV": 37, "2 eV": 25, "3 eV": 8.4, "5 eV": 5.8}, "plasmonic_quality_−ε1/ε2_at_633_nm": 0.48, "colour_CIELAB": {"L*": 86, "a*": -2, "b*": 7, "C*": 7}, "sunlight_absorbed_by_an_opaque_piece_percent": 34, "daylight_through_a_10_nm_film_percent": 22, "width_of_hyperbolic_range_eV": 0.0, "absorption_of_a_small_sphere_in_water_um2_per_um3": {"400 to 700 nm": 19, "700 to 1350 nm": 3.6}, "mean_interband_ε2_from_800_to_2500_nm": 53}, "ground_state": {"method": "r²SCAN", "program": "dft", "energy_above_hull_meV_per_atom": 53, "magnetic_order": "none"}, "notes_on_the_results": {"notes": ["The free electrons' plasma energy is 3.68 eV (3.5 across c and 4.0 along c). The plasmon is given for light polarised along c, where the crystal conducts best. That polarisation's ε₁ first rises through zero at 0.44 eV, but with an ε₂ of 110 that is too damped to count as a plasmon. The lowest zero that is sharp, or has little loss, is the plasmon at 12.67 eV.", "Up to 8 eV, the mean ε₂ of the transitions between bands has local peaks of 77 at 0.7 eV and 7.8 at 5.4 eV. For light polarised along c, the ε₂ of the transitions between bands is already over 1 at 0.3 eV, the lowest energy that is looked at, so no onset is given. A clear window, in which it stays under 1 just above the plasmon, is looked for only where the plasmon lies under 5 eV.", "At 633 nm, depending on the polarisation, it reflects 70% across c and 64% along c, a contrast of 6 points.", "Between 0.5 and 5 eV, a small sphere of it in water absorbs with its most prominent peak at 4.16 eV, where its cross-section for each volume is 64 μm² per μm³ and ε is −0.86 + 5.4i for the polarisation that absorbs most. The sphere's plasmon needs ε₁ near −3.5 and a small ε₂.", "From 5.43 eV to 6.55 eV, ε₁ is negative for one polarisation and positive for another, and that is the widest of several such stretches. But to count as hyperbolic it has to be larger in size than ε₂ in both, and no such range is 0.05 eV wide. Within that stretch it comes nearest at 6.12 eV, where ε is 0.63 + 5.4i across c and −1.1 + 5.4i along c.", "The remaining notes are on the crystal's structure and ground state.", "Spin–orbit coupling takes the ground state's density of states at the Fermi level from 0.59 to 0.86 per eV per atom. So large a change may come from a sharp peak, and is then unreliable."]}, "run_times": {"this_property": ["r²SCAN single point with independent-particle optics (6 atoms, 676 k-points, 338-point k-mesh for the optics, 100 bands, k·p interpolation between the k-points): 55 s on 4 vCPUs (AMD EPYC)."]}}